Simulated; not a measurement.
{"formula": "Ca3La2Si4", "space_group": "P2_1/c", "property": "elastic stiffness", "method": {"name": "r²SCAN, from the stresses under strains of about 1% with the atoms relaxed, at 0 K", "program": "dft", "known_error": "In our tests of r²SCAN on semiconductors and insulators without moments, the bulk modulus was typically 6% from the measured one (167 crystals), and the shear modulus 4%, mostly too high (57). The strained cells have tetrahedra with Blöchl's correction."}, "notes": ["The constants are the independent ones, in Voigt's notation, with x along a and y in the plane of a and b.", "The first three moduli are a polycrystal's, as Hill's means of Reuss's and Voigt's bounds, and they give the sound speeds and the Debye temperature. The hydrostatic bulk modulus is a single crystal's, in the limit of zero pressure. The minimum conductivity is Cahill's estimate of what vibrations alone would carry in the same solid fully disordered, at high temperature, and isn't the crystal's.", "An elastically stable crystal can still have unstable vibrations."], "caution": "The crystal's structure or ground state is in some doubt; see the notes after the results.", "structure": {"cell": {"a": 8.017, "b": 8.001, "c": 7.623, "beta": 105.13}, "sites": [["Ca", "2a", 0, 0, 0], ["Ca", "4e", 0.257, 0.1812, 0.7481], ["La", "4e", 0.2985, 0.6876, 0.9084], ["Si", "4e", 0.0098, 0.6088, 0.114], ["Si", "4e", 0.4238, 0.0248, 0.1175]], "relaxed_in": "r²SCAN", "starting_structure": "a calculated one from the Alexandria database"}, "values": {"bulk_modulus_GPa": 53.8, "shear_modulus_GPa": 39.4, "young_modulus_GPa": 95.0, "poisson_ratio": 0.21, "elastically_stable": true, "elastic_constants_GPa": {"C11": 101, "C12": 37.8, "C13": 34.8, "C22": 101, "C23": 32.9, "C33": 80.8, "C44": 47.4, "C55": 48.8, "C66": 49.9, "C15": -9.9, "C25": -0.6, "C35": -11.7, "C46": -2.0}, "density_g_per_cm3": 3.59, "hydrostatic_bulk_modulus_GPa": 52.7, "bulk_modulus_bounds_GPa": [52.7, 54.8], "shear_modulus_bounds_GPa": [37.8, 41.0], "universal_anisotropy_index": 0.47, "bulk_over_shear_modulus": 1.37, "young_moduli_along_x_y_z_GPa": [78.9, 80.0, 62.5], "linear_compressibilities_along_x_y_z_per_TPa": [5.36, 5.2, 8.41], "longitudinal_sound_speed_km_per_s": 5.44, "transverse_sound_speed_km_per_s": 3.31, "mean_sound_speed_km_per_s": 3.66, "debye_temperature_K": 367, "minimum_lattice_thermal_conductivity_W_per_m_K": 0.76}, "ground_state": {"method": "r²SCAN", "program": "dft", "energy_above_hull_meV_per_atom": 6, "magnetic_order": "none"}, "notes_on_the_results": {"notes": ["The remaining notes are on the crystal's structure and ground state.", "The crystal lies 6 meV per atom above another structure of this formula, one built by analogy with a form of Pr₂Sc₃Si₄, in space group Pnma.", "In r²SCAN, a gap as narrow as this crystal's is often half the real one, or less."]}, "run_times": {"this_property": ["r²SCAN relaxation in a fixed cell for the elastic constants, 8 runs (18 atoms, 9×9×9 k-mesh): from 88 s (4 steps) to 4.2 min (5 steps) on 16 vCPUs (Intel Xeon), summing to 22 min."]}}